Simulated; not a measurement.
{"molecule": "RhH(PF3)2", "what": "How hydridobis(trifluorophosphine)rhodium ionises, takes up an electron and breaks into ions, in the gas", "formula": "HF6P2Rh", "ligands": {"PF3": "trifluorophosphine"}, "about": "Each species is calculated as one molecule in vacuum, in its lowest form found. Molecules are chosen to fill series, and some have never been made.", "series": ["The ions of MH(PF3)2, in the gas", "The ions of RhH(PF3)ₙ, in the gas", "Ions by the loss of H from MH(PF3)2, in the gas", "Ions by the loss of H from RhH(PF3)ₙ, in the gas", "Ions by the loss of PF3 from MH(PF3)2, in the gas", "Ions by the loss of PF3 from RhH(PF3)ₙ, in the gas"], "method": {"program": "PySCF 2.15.1, with density fitting. Our own code converges most of its orbitals, by direct minimisation, moves the atoms, and does some of its sums in a faster order.", "structures": "Relaxed in ωB97X-D3(BJ) and def2-TZVP (def2-SVP on C and H past 12 atoms), with core potentials beyond Kr, and with diffuse s and p functions for an anion. Differences of its forces gave the harmonic vibrations. Hirshfeld's charges and spins rest on spherical, spin-restricted Hartree–Fock atoms in their ground configurations, with fractional fillings.", "search": "A neutral's shapes, conformers and spins were searched with the learned potential OrbMol-v2, and then with DFT. Each ion was relaxed in its likely spins, first in def2-SVP, from the neutral's structure, from forms that the potential proposed and, with up to 8 atoms, from stretched and bent ones. It's the lowest form that any start reached, even if its bonds changed. Other isomers weren't searched for, and may lie lower.", "energies": "Differences of single points on those structures, with all electrons and scalar relativity (X2C), in x2c-TZVPPall with diffuse s, p and d functions (on H, x2c-TZVPall with a diffuse s). Each electronic state is the lowest found in ωB97X-D3(BJ), and the other methods start from it. Open shells are unrestricted, and so is a singlet where that was found to lower it. The main method is ωB97M-V, whose VV10 term is added after convergence, and B2GP-PLYP is a double hybrid. Each species has the spin that is lowest in ωB97M-V, unless all three other functionals put another lower. PBE0, and r²SCAN more so, tend to spread a hole or an extra electron too widely, which makes such ions too stable. An anion counts only if it holds its electron, in ωB97M-V and at its own structure, since the energy of one that doesn't depends on the basis.", "shared_terms": "Every method's value includes the same spin–orbit shift, from two-component X2C with Boettger's screening, in a split-valence basis, with 30% exact and 70% non-collinear Slater exchange, whose spin part is scaled where a transition metal's spin would otherwise change. In tests that scaling itself lowered a state by up to 0.14 eV (2% of an ionisation energy), and which states had it isn't recorded. The shift can also miss much of a degenerate level's lowering, which matters most in small radicals of heavy metals. Adiabatic values and thresholds are for 0 K, with the same unscaled zero-point energies. Vertical ones have none. An affinity is positive where the anion lies below the neutral.", "neutrals_whose_search_was_refined_in_PBE0-D3(BJ)_in_dft": ["RhH(PF3)2", "Rh(PF3)2", "PF3"]}, "checks_against_measurements": ["On 24 measured vertical ionisation energies of transition metals' compounds (d⁰ and d¹⁰ halides and oxides, metallocenes and two carbonyls), ωB97M-V is off by a mean of 0.22 eV (2.3%), which passes the limit of 5% that was set beforehand, as do its trends. It had no case like this one, so this counts as unchecked.", "On 23 measured adiabatic ionisation energies of transition metals' compounds (small oxides, carbonyls, Cp compounds and three monofluorides), ωB97M-V is off by a mean of 0.22 eV (2.9%), which passes the limit of 5% that was set beforehand, as do its trends. It had no case like this one, so this counts as unchecked.", "On 36 measured adiabatic electron affinities of transition metals' compounds (mostly oxides and carbonyls, with only two halides), ωB97M-V is off by a mean of 0.20 eV (9.8%), which passes the limit of 12% that was set beforehand, as do its trends. It had no case like this one, so this counts as unchecked.", "On 14 measured vertical detachment energies (two thirds of them of metal halides' closed-shell anions), ωB97M-V is off by a mean of 0.13 eV (2.7%), but that is too few to judge. It gave no value for 1 more. Its mean signed error is -2.0%, and its largest is 0.22 eV. Its differences between related molecules are 17% off, and 5 of the 5 that are clearly not zero have the right sign. The other methods' mean errors are PBE0-D3(BJ) 11.1% on 14, r²SCAN-D4 15.0% on 14, B2GP-PLYP-D3(BJ) 5.4% on 14, CCSD(T) 1.2% on 14.", "On 16 measured thresholds of dissociative ionisation (of halomethanes, three hydrides and three carbonyls), ωB97M-V is off by a mean of 0.25 eV (2.1%), which passes the limit of 3% that was set beforehand, as do its trends. It had no case like this one, so this counts as unchecked.", "Vertical affinities and the other thresholds have no check of their own."], "check_of_the_search": "120 of these molecules, of up to 25 atoms, were drawn at random and calculated again from other starts, with twice the search. Of 63 main-group ones, 59 kept their ionisation energies and adiabatic affinity within 0.05 eV (about 0.5% of an ionisation energy), and in 1 a value changed by over 0.2 eV or only one search found the ion. Of 57 with a transition metal, 54 kept their ionisation energies and adiabatic affinity within 0.05 eV (about 0.5% of an ionisation energy), and in none a value changed by over 0.2 eV or only one search found the ion.", "check_in_a_second_code": "Psi4 1.11 repeated ωB97M-V's single points for 56 small molecules drawn at random, from its own first guess and with no search for the electronic state. Of 99 adiabatic ionisation energies and affinities, 88 agree within 0.02 eV (about 0.2% of an ionisation energy, or 1% of an affinity), and 9 differ by over 0.1 eV. In 8 of those Psi4's total energies are the higher, as they would be if it stopped in a higher state. The median difference is 0.3 meV. ", "ionisation": {"vertical_ionisation_energy": {"eV": {"ωB97M-V": 8.84, "PBE0-D3(BJ)": 8.84, "r²SCAN-D4": 8.86, "B2GP-PLYP-D3(BJ)": 9.13}, "agreement": "They agree on its sign, and span 0.29 eV (3% of ωB97M-V's).", "of_which_eV": {"spin–orbit": -0.03}}, "adiabatic_ionisation_energy": {"eV": {"ωB97M-V": 7.92, "PBE0-D3(BJ)": 7.92, "r²SCAN-D4": 8.01, "B2GP-PLYP-D3(BJ)": 8.19}, "agreement": "They agree on its sign, and span 0.27 eV (3% of ωB97M-V's).", "of_which_eV": {"zero-point": 0.02, "spin–orbit": -0.02}}, "the_ion's_relaxation_from_the_neutral's_structure_in_ωB97M-V_eV": -0.95, "the_orbital_that_is_emptied_in_ωB97M-V": {"percent_on": {"Rh 4d": 79, "Rh 5s": 9, "P 3p": 5}, "rms_radius_Å": 1.3, "without_that_electron_it_is_a": "doublet"}}, "attachment": {"vertical_electron_affinity": {"eV": {"ωB97M-V": 1.1, "PBE0-D3(BJ)": 1.18, "r²SCAN-D4": 1.25, "B2GP-PLYP-D3(BJ)": 1.27}, "agreement": "They agree on its sign, and span 0.17 eV (15% of ωB97M-V's).", "of_which_eV": {"spin–orbit": 0.0}}, "adiabatic_electron_affinity": {"eV": {"ωB97M-V": 1.7, "PBE0-D3(BJ)": 1.76, "r²SCAN-D4": 1.9, "B2GP-PLYP-D3(BJ)": 1.83}, "agreement": "They agree on its sign, and span 0.20 eV (12% of ωB97M-V's).", "of_which_eV": {"zero-point": 0.08, "spin–orbit": 0.0}}, "anion's_vertical_detachment_energy": {"eV": {"ωB97M-V": 2.38, "PBE0-D3(BJ)": 2.42, "r²SCAN-D4": 2.44, "B2GP-PLYP-D3(BJ)": 2.49}, "agreement": "They agree on its sign, and span 0.11 eV (5% of ωB97M-V's).", "of_which_eV": {"spin–orbit": 0.0}}, "the_ion's_relaxation_from_the_neutral's_structure_in_ωB97M-V_eV": -0.52, "the_extra_electron's_orbital_in_the_relaxed_anion_in_ωB97M-V": {"percent_on": {"Rh 4d": 33, "H 1s": 24, "P 3p": 22, "F 2p": 5, "beyond the free atoms' filled and partly filled shells": 11}, "rms_radius_Å": 2.0, "without_that_electron_it_is_a": "singlet"}}, "breaking": {"a_threshold_is": "The least energy that an electron has to bring, for two parts at rest in their lowest forms. An ion can appear later than that, since no barrier or rate of breaking is calculated, and attachment happens only at the molecule's resonances, which aren't calculated either. A negative threshold means that the step gives out energy. To break a bond into neutrals or an ion pair, an electron usually has to excite the molecule first, which can take several eV more than the energy given. Only the breaks that are listed were calculated, and another, such as one within a ligand or the loss of H2 or HX, may need less.", "breaks": [{"parts": [{"species": "Rh(PF3)2", "name": "bis(trifluorophosphine)rhodium", "spins": {"Rh(PF3)2": "doublet", "Rh(PF3)2⁺": "singlet", "Rh(PF3)2⁻": "singlet"}, "in_ωB97M-V_eV": {"adiabatic ionisation energy": 7.5, "adiabatic electron affinity": 2.42}}, {"species": "H", "name": "hydrogen atom", "spins": {"H": "doublet", "H⁺": "singlet", "H⁻": "singlet"}, "in_ωB97M-V_eV": {"adiabatic ionisation energy": 13.45, "adiabatic electron affinity": 0.76}}], "thresholds": [{"bond dissociation energy at 0 K": "RhH(PF3)2 → Rh(PF3)2 + H", "eV": {"ωB97M-V": 2.79, "PBE0-D3(BJ)": 2.67, "r²SCAN-D4": 2.76, "B2GP-PLYP-D3(BJ)": 2.72}, "agreement": "They agree on its sign, and span 0.12 eV (4% of ωB97M-V's).", "of_which_eV": {"zero-point": -0.21, "spin–orbit": 0.0}}, {"dissociative ionisation": "e⁻ + RhH(PF3)2 → Rh(PF3)2⁺ + H + 2 e⁻", "eV": {"ωB97M-V": 10.29, "PBE0-D3(BJ)": 10.19, "r²SCAN-D4": 10.25, "B2GP-PLYP-D3(BJ)": 10.28}, "agreement": "They agree on its sign, and span 0.10 eV (1% of ωB97M-V's).", "of_which_eV": {"zero-point": -0.16, "spin–orbit": 0.0}, "dissociation_energy_of_RhH(PF3)2⁺_into_these_in_ωB97M-V_eV": 2.37}, {"dissociative ionisation": "e⁻ + RhH(PF3)2 → Rh(PF3)2 + H⁺ + 2 e⁻", "eV": {"ωB97M-V": 16.24, "PBE0-D3(BJ)": 16.31, "r²SCAN-D4": 16.36, "B2GP-PLYP-D3(BJ)": 16.3}, "agreement": "They agree on its sign, and span 0.12 eV (1% of ωB97M-V's).", "of_which_eV": {"zero-point": -0.21, "spin–orbit": 0.0}, "dissociation_energy_of_RhH(PF3)2⁺_into_these_in_ωB97M-V_eV": 8.32}, {"dissociative attachment": "e⁻ + RhH(PF3)2 → Rh(PF3)2⁻ + H", "eV": {"ωB97M-V": 0.37, "PBE0-D3(BJ)": 0.24, "r²SCAN-D4": 0.23, "B2GP-PLYP-D3(BJ)": -0.12}, "agreement": "They disagree on its sign, and span 0.49 eV (132% of ωB97M-V's).", "of_which_eV": {"zero-point": -0.25, "spin–orbit": 0.0}, "dissociation_energy_of_RhH(PF3)2⁻_into_these_in_ωB97M-V_eV": 2.06}, {"dissociative attachment": "e⁻ + RhH(PF3)2 → Rh(PF3)2 + H⁻", "eV": {"ωB97M-V": 2.02, "PBE0-D3(BJ)": 2.09, "r²SCAN-D4": 2.08, "B2GP-PLYP-D3(BJ)": 2.22}, "agreement": "They agree on its sign, and span 0.20 eV (10% of ωB97M-V's).", "of_which_eV": {"zero-point": -0.21, "spin–orbit": 0.0}, "dissociation_energy_of_RhH(PF3)2⁻_into_these_in_ωB97M-V_eV": 3.72}, {"ion pair": "e⁻ + RhH(PF3)2 → Rh(PF3)2⁺ + H⁻ + e⁻", "eV": {"ωB97M-V": 9.53, "PBE0-D3(BJ)": 9.61, "r²SCAN-D4": 9.57, "B2GP-PLYP-D3(BJ)": 9.78}, "agreement": "They agree on its sign, and span 0.25 eV (3% of ωB97M-V's).", "of_which_eV": {"zero-point": -0.16, "spin–orbit": 0.0}}]}, {"parts": [{"species": "RhH(PF3)", "name": "hydrido(trifluorophosphine)rhodium", "spins": {"RhH(PF3)": "singlet", "RhH(PF3)⁺": "doublet", "RhH(PF3)⁻": "doublet"}, "in_ωB97M-V_eV": {"adiabatic ionisation energy": 7.89, "adiabatic electron affinity": 1.49}}, {"species": "PF3", "name": "phosphorus trifluoride", "spins": {"PF3": "singlet", "PF3⁺": "doublet", "PF3⁻": "doublet"}, "in_ωB97M-V_eV": {"adiabatic ionisation energy": 11.4, "adiabatic electron affinity": -0.36}}], "thresholds": [{"bond dissociation energy at 0 K": "RhH(PF3)2 → RhH(PF3) + PF3", "eV": {"ωB97M-V": 1.45, "PBE0-D3(BJ)": 1.59, "r²SCAN-D4": 1.69, "B2GP-PLYP-D3(BJ)": 1.62}, "agreement": "They agree on its sign, and span 0.24 eV (17% of ωB97M-V's).", "of_which_eV": {"zero-point": -0.06, "spin–orbit": 0.0}}, {"dissociative ionisation": "e⁻ + RhH(PF3)2 → RhH(PF3)⁺ + PF3 + 2 e⁻", "eV": {"ωB97M-V": 9.34, "PBE0-D3(BJ)": 9.49, "r²SCAN-D4": 9.64, "B2GP-PLYP-D3(BJ)": 9.74}, "agreement": "They agree on its sign, and span 0.40 eV (4% of ωB97M-V's).", "of_which_eV": {"zero-point": -0.05, "spin–orbit": -0.02}, "dissociation_energy_of_RhH(PF3)2⁺_into_these_in_ωB97M-V_eV": 1.42}, {"dissociative ionisation": "e⁻ + RhH(PF3)2 → RhH(PF3) + PF3⁺ + 2 e⁻", "eV": {"ωB97M-V": 12.85, "PBE0-D3(BJ)": 12.77, "r²SCAN-D4": 12.71, "B2GP-PLYP-D3(BJ)": 12.87}, "agreement": "They agree on its sign, and span 0.16 eV (1% of ωB97M-V's).", "of_which_eV": {"zero-point": -0.03, "spin–orbit": 0.0}, "dissociation_energy_of_RhH(PF3)2⁺_into_these_in_ωB97M-V_eV": 4.93}, {"dissociative attachment": "e⁻ + RhH(PF3)2 → RhH(PF3)⁻ + PF3", "eV": {"ωB97M-V": -0.04, "PBE0-D3(BJ)": 0.17, "r²SCAN-D4": 0.27, "B2GP-PLYP-D3(BJ)": 0.12}, "agreement": "They leave its sign open, as one is within 0.05 eV of zero, and span 0.31 eV.", "of_which_eV": {"zero-point": -0.14, "spin–orbit": -0.08}, "dissociation_energy_of_RhH(PF3)2⁻_into_these_in_ωB97M-V_eV": 1.66}, {"dissociative attachment": "e⁻ + RhH(PF3)2 → RhH(PF3) + PF3⁻", "eV": {"ωB97M-V": 1.81, "PBE0-D3(BJ)": 1.8, "r²SCAN-D4": 1.86, "B2GP-PLYP-D3(BJ)": 1.96}, "agreement": "They agree on its sign, and span 0.16 eV (9% of ωB97M-V's).", "of_which_eV": {"zero-point": -0.14, "spin–orbit": 0.0}, "dissociation_energy_of_RhH(PF3)2⁻_into_these_in_ωB97M-V_eV": 3.51}, {"ion pair": "e⁻ + RhH(PF3)2 → RhH(PF3)⁺ + PF3⁻ + e⁻", "eV": {"ωB97M-V": 9.7, "PBE0-D3(BJ)": 9.7, "r²SCAN-D4": 9.81, "B2GP-PLYP-D3(BJ)": 10.08}, "agreement": "They agree on its sign, and span 0.38 eV (4% of ωB97M-V's).", "of_which_eV": {"zero-point": -0.13, "spin–orbit": -0.02}}]}], "notes": ["In ωB97M-V the lowest dissociative ionisation here is e⁻ + RhH(PF3)2 → RhH(PF3)⁺ + PF3 + 2 e⁻, at 9.34 eV. It's the lowest in the other methods too.", "In ωB97M-V the lowest dissociative attachment here is e⁻ + RhH(PF3)2 → RhH(PF3)⁻ + PF3, at -0.04 eV. Another is lower in r²SCAN-D4 and B2GP-PLYP-D3(BJ)."]}, "structures": [{"species": "RhH(PF3)2", "spin": "singlet", "in_ωB97X-D3(BJ)": {"parts": [{"part": "Rh", "count": 1, "Hirshfeld_charge_e": 0.06}, {"part": "H", "count": 1, "distances_Å": {"Rh–H": 1.519}, "Hirshfeld_charge_e": -0.04}, {"part": "PF3", "count": 2, "distances_Å": {"Rh–P": 2.18}, "Hirshfeld_charge_e": -0.01}], "angles_degrees": {"H–Rh–P": [81], "P–Rh–P": [143]}, "zero_point_energy_eV": 0.782, "atoms_Å": "Rh 0.000 0.000 0.000; H -0.019 1.269 -0.834; F -1.988 -2.066 -1.583; P -1.223 -0.699 -1.664; F -2.445 0.213 -2.001; F -0.669 -0.837 -3.122; F -1.016 2.567 1.553; P 0.098 1.474 1.603; F 1.318 2.441 1.784; F -0.080 1.052 3.103"}}, {"species": "RhH(PF3)2⁺", "spin": "doublet", "⟨S²⟩_in_ωB97M-V": 0.75, "spins_relaxed": ["doublet", "quartet"], "starts_relaxed": {"by the learned potential": 22, "by DFT": 4}, "in_ωB97X-D3(BJ)": {"parts": [{"part": "Rh", "count": 1, "Hirshfeld_charge_e": 0.4, "Hirshfeld_spin": 0.97}, {"part": "H", "count": 1, "distances_Å": {"Rh–H": 1.511}, "Hirshfeld_charge_e": 0.0, "Hirshfeld_spin": 0.0}, {"part": "PF3", "count": 2, "distances_Å": {"Rh–P": 2.303}, "Hirshfeld_charge_e": 0.3, "Hirshfeld_spin": 0.02}], "angles_degrees": {"H–Rh–P": [83], "P–Rh–P": [165]}, "zero_point_energy_eV": 0.799, "atoms_Å": "Rh 0.000 0.000 0.000; H 0.400 1.117 -0.935; F -1.205 -2.448 -1.906; P -0.614 -1.032 -1.966; F -1.674 -0.277 -2.777; F 0.522 -1.201 -2.982; F 0.049 2.823 1.616; P 0.762 1.466 1.604; F 2.235 1.868 1.459; F 0.687 1.051 3.081"}}, {"species": "RhH(PF3)2⁻", "spin": "doublet", "⟨S²⟩_in_ωB97M-V": 0.75, "starts_relaxed": {"by the learned potential": 18, "by DFT": 3}, "in_ωB97X-D3(BJ)": {"parts": [{"part": "Rh", "count": 1, "Hirshfeld_charge_e": -0.15, "Hirshfeld_spin": 0.63}, {"part": "H", "count": 1, "distances_Å": {"Rh–H": 1.62}, "Hirshfeld_charge_e": -0.16, "Hirshfeld_spin": 0.11}, {"part": "PF3", "count": 2, "distances_Å": {"Rh–P": 2.121}, "Hirshfeld_charge_e": -0.34, "Hirshfeld_spin": 0.13}], "angles_degrees": {"H–Rh–P": [92, 93], "P–Rh–P": [128]}, "zero_point_energy_eV": 0.703, "atoms_Å": "Rh 0.000 0.000 0.000; H 0.161 1.306 -0.944; F -2.340 -2.185 -0.958; P -1.491 -0.845 -1.250; F -2.780 0.072 -1.427; F -1.358 -1.161 -2.824; F -1.494 2.208 1.637; P -0.281 1.182 1.739; F 0.743 2.272 2.337; F -0.706 0.645 3.198"}}], "run_times": ["ωB97X-D3(BJ) relaxations of a neutral species, with its vibrations, and its single points in four functionals and with spin–orbit coupling, and its ions at that structure, its Hartree–Fock orbitals and its dipole in small fields, in PySCF, 2 runs (9 to 10 atoms): 1,087 to 1,656 s each on 8 vCPUs (AMD EPYC).", "search over the ions' shapes, conformers and spins, with the learned potential OrbMol-v2, 4 runs (4 to 10 atoms): 19 to 40 s each on 4 vCPUs (AMD EPYC).", "ωB97X-D3(BJ) relaxations of a cation, with its vibrations, and its single points in four functionals and with spin–orbit coupling, in PySCF, 2 runs (9 to 10 atoms): 1,339 to 1,376 s each on 8 vCPUs (AMD EPYC).", "ωB97X-D3(BJ) relaxations of an anion, with its vibrations, and its single points in four functionals and with spin–orbit coupling, in PySCF, 2 runs (9 to 10 atoms): 1,208 to 2,227 s each on 8 vCPUs (AMD EPYC).", "ωB97X-D3(BJ) relaxations of a neutral species, with its vibrations, and its single points in four functionals and with spin–orbit coupling, and its ions at that structure, its Hartree–Fock orbitals and its dipole in small fields, in PySCF, 3 runs (1 to 6 atoms): 6 to 1,152 s each on 4 vCPUs (AMD EPYC).", "ωB97X-D3(BJ) relaxations of a cation, with its vibrations, and its single points in four functionals and with spin–orbit coupling, in PySCF, 3 runs (1 to 6 atoms): 4 to 489 s each on 4 vCPUs (AMD EPYC).", "ωB97X-D3(BJ) relaxations of an anion, with its vibrations, and its single points in four functionals and with spin–orbit coupling, in PySCF, 3 runs (1 to 6 atoms): 4 to 1,456 s each on 4 vCPUs (AMD EPYC, Intel Xeon).", "search over shapes, conformers and spins, with the learned potential OrbMol-v2 (6 atoms): 25 s on 4 vCPUs (AMD EPYC)."]}